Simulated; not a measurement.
{"material": "amorphous SiO₂/largely crystalline HfO₂ with an oxide layer of 75% Ag and 25% Be", "family": "dipole layers between amorphous silica and largely crystalline hafnia", "design": {"dopant": "Be", "codopant": "Ag", "share": 75}, "added_cations_1e14_per_cm2": {"Ag": 5.44, "Be": 1.81}, "method": "Learned potentials made this structure. NEP89 quenched the two films, and PET-MAD relaxed them, and then, with every mass set to 25 u, melted the middle of the stack at 5000 K, held it at 3200 K for 4.5 ps, cooled it to 1400 K in 9 ps and then to 100 K, and relaxed it. r²SCAN at 500 eV (PAW, Γ point, dipole correction) then relaxed it for up to 12 steps, towards 0.12 eV/Å. Atoms tagged 0 stayed where the potentials put them, and those tagged 2 moved as one body. The undoped stacks' and crystalline oxides' values were calculated beforehand in the DFT code, with the same PAW files. A threshold shift is the vacuum step of a blank, which is the same stack with a layer of HfO₂, less this stack's.", "check_against_measurements": "This method missed its check: for six elements, differences between mean shifts were 0.32 V off, where 0.25 was allowed and predicting no change gives 0.44. That supports a large change's direction, and not its size. The other quantities are unchecked. No measured shift was compared for Ag. No measured shift was compared for Be.", "limits": "There is no silicon channel, gate metal or fixed charge, and the layer was put at the interface by hand. The potentials have no explicit long-range electrostatics. PET-MAD's energies favour large dipoles more than r²SCAN's do, so it probably exaggerates differences between layers. The slab's free faces can set its gap. The melt's height is fixed by an assumed volume for each oxide, which the added thickness mostly repeats.", "note": "This is one small glass. Its step scatters from glass to glass by 0.6 to 1.2 V, depending on the layer, so only the mean of many is a prediction. A state's shares are as the DFT code divides it among the atoms, and another division would give other shares.", "zero_of_the_shifts": "The blank only adds HfO₂ to HfO₂, which should shift nothing, yet its vacuum step lies 0.26 ± 0.05 V from that of the stack with no layer, for an unknown cause. So the zero of these shifts is unsure by about that much, and those from the blank were mostly more negative than the measured ones.", "threshold_shift_of_all_cells_V": {"mean": -0.872, "standard_error": 0.078, "cells": 122, "mean_from_the_stack_with_no_layer": -0.612}, "r2SCAN": {"vacuum_step_hafnia_less_silica_eV": -0.49, "slab_gap_eV": 2.342, "highest_filled_state_shares": {"Si": 0.0, "O": 0.95, "Hf": 0.05, "Be": 0.0, "Ag": 0.0}, "lowest_empty_state_shares": {"Si": 0.04, "O": 0.39, "Hf": 0.04, "Be": 0.01, "Ag": 0.53}, "threshold_shift_V": -1.532, "largest_force_left_eV_per_angstrom": 0.322, "dopants": {"Ag": {"effective_coordination_number": 2.76, "oxygen_bond_angstrom": 2.327, "share_of_its_oxygens_on_Si": 0.81, "share_of_its_oxygens_on_Hf": 0.44}, "Be": {"effective_coordination_number": 2.98, "oxygen_bond_angstrom": 1.553, "share_of_its_oxygens_on_Si": 0.83, "share_of_its_oxygens_on_Hf": 0.17}}, "Si_O_Si_bridges": 42, "oxygens_on_one_Si": 12, "O_O_bonds": 0}, "structure_from_the_learned_potentials": {"cell_angstrom": [10.5, 10.5, 28.0], "elements": "Si O O Si O O Si O O O O O O O O O O O Si Si O Si O O O O Si Si O O Si O O Si Si O Si O Si Si O O O O Si Si O O O O O O O Si Si O O O Si Si Si O O Si O O O Si O O O Si O Hf Hf O Hf O O O Hf O O Hf O O O O O O Hf Hf Hf O O O O Hf O Hf Hf O O Hf Hf O O Hf O Hf Hf O Hf O Hf O Hf O O O O O Hf O O Hf O O O Hf O O O O O O O O O O O Hf O Hf O Be Be O Ag Ag Ag Ag O Ag O Ag O", "tags": "1101100101110010011011110110010001000101000001111001001000110110100010101112221221122122211212112222111212211222211211112211221211212112212211121111111111111", "positions_angstrom": [[5.844, 8.216, 11.287], [3.347, 6.594, 9.692], [6.627, 9.704, 5.238], [2.427, 0.113, 10.669], [7.94, 7.859, 14.04], [6.718, 4.893, 7.432], [4.509, 2.993, 8.145], [5.88, 2.934, 9.012], [7.6, 8.615, 7.529], [2.774, 0.383, 12.189], [4.031, 5.083, 11.818], [9.005, 9.405, 9.679], [5.556, 5.339, 5.094], [1.045, 4.351, 5.755], [3.739, 10.037, 9.798], [8.348, 3.036, 8.095], [1.243, 9.675, 5.369], [7.534, 4.59, 10.079], [1.021, 5.709, 12.996], [0.204, 8.68, 6.145], [4.292, 7.883, 11.676], [8.264, 3.665, 14.106], [6.548, 9.233, 12.322], [10.305, 6.597, 13.645], [4.457, 6.346, 7.214], [8.815, 2.966, 12.762], [3.434, 6.504, 11.326], [7.862, 9.688, 6.314], [9.864, 2.401, 6.058], [0.586, 4.314, 12.362], [4.021, 10.445, 8.254], [7.293, 3.114, 5.646], [2.915, 6.08, 5.121], [0.554, 2.152, 9.359], [3.371, 5.82, 8.277], [4.822, 3.277, 6.565], [7.117, 3.914, 8.675], [10.41, 0.836, 8.661], [1.555, 5.878, 6.011], [7.739, 6.09, 10.611], [3.652, 4.265, 8.694], [3.831, 10.454, 5.134], [1.917, 5.953, 7.592], [3.85, 1.557, 8.344], [6.113, 4.17, 6.093], [1.848, 6.205, 15.731], [8.181, 6.956, 9.342], [7.901, 5.286, 13.971], [6.342, 8.795, 9.83], [1.891, 1.73, 5.987], [5.171, 9.845, 7.273], [1.936, 1.618, 10.107], [8.015, 0.734, 6.803], [0.844, 2.901, 6.491], [8.716, 6.627, 13.366], [9.223, 9.119, 5.636], [2.683, 10.059, 7.419], [0.941, 3.118, 8.105], [10.496, 9.785, 9.097], [7.775, 8.502, 9.104], [2.395, 0.167, 5.932], [1.959, 6.628, 12.04], [8.664, 0.488, 15.3], [8.362, 2.306, 6.624], [1.142, 9.648, 10.251], [4.749, 7.971, 5.215], [0.517, 7.113, 5.753], [4.431, 6.442, 5.6], [8.824, 6.258, 11.776], [0.293, 8.938, 7.752], [10.108, 2.777, 10.455], [5.069, 9.499, 5.673], [0.14, 9.225, 17.196], [6.828, 1.348, 15.674], [9.434, 0.387, 17.097], [3.749, 9.09, 21.086], [4.866, 7.341, 21.375], [6.231, 0.338, 22.848], [2.811, 9.358, 17.284], [3.747, 5.595, 21.087], [4.864, 0.34, 21.372], [7.299, 4.41, 17.603], [3.168, 7.119, 15.612], [7.53, 9.084, 22.476], [3.749, 2.092, 21.085], [10.387, 7.461, 19.202], [8.999, 5.587, 21.087], [6.275, 2.084, 20.889], [8.674, 0.334, 22.898], [0.528, 6.974, 16.175], [9.442, 7.542, 17.455], [2.281, 9.088, 22.48], [1.069, 5.533, 18.749], [3.425, 3.842, 22.899], [2.16, 5.054, 16.915], [7.942, 1.782, 17.421], [8.674, 3.833, 22.897], [4.863, 3.843, 21.373], [8.678, 7.336, 22.904], [7.526, 2.084, 22.473], [4.038, 0.421, 17.722], [6.411, 6.677, 11.311], [2.77, 2.086, 17.325], [2.278, 2.09, 22.475], [3.898, 7.631, 17.378], [0.982, 3.841, 22.849], [9.0, 9.084, 21.086], [1.379, 9.206, 18.79], [4.859, 5.64, 17.174], [10.118, 7.336, 21.378], [10.114, 3.836, 21.374], [1.029, 9.079, 20.896], [7.529, 5.585, 22.476], [10.434, 0.38, 19.186], [6.508, 8.981, 18.773], [3.43, 7.343, 22.906], [1.294, 2.054, 18.835], [8.18, 9.423, 17.791], [9.172, 3.556, 15.421], [5.272, 0.143, 19.231], [6.277, 9.082, 20.892], [6.237, 7.336, 22.849], [3.789, 3.8, 17.656], [2.351, 7.225, 18.662], [6.232, 3.839, 22.847], [2.278, 5.591, 22.479], [4.99, 3.957, 19.203], [1.025, 2.084, 20.891], [10.293, 3.664, 19.228], [9.052, 3.576, 17.491], [6.276, 5.586, 20.891], [2.513, 0.408, 19.185], [1.026, 5.584, 20.893], [2.348, 3.907, 19.07], [9.818, 5.49, 17.662], [3.424, 0.342, 22.897], [8.998, 2.083, 21.083], [5.16, 1.851, 16.719], [0.987, 7.335, 22.854], [0.983, 0.34, 22.848], [6.216, 10.256, 14.604], [6.258, 5.572, 18.757], [5.126, 7.381, 19.191], [10.114, 0.335, 21.374], [1.812, 5.264, 14.382], [9.998, 3.393, 11.804], [6.967, 9.087, 13.819], [5.306, 9.122, 17.166], [4.455, 0.106, 13.379], [1.02, 3.156, 15.208], [7.791, 0.843, 12.405], [5.314, 4.049, 13.107], [7.556, 7.102, 18.305], [2.848, 3.192, 11.523], [6.784, 2.965, 14.391], [6.178, 5.617, 15.431], [0.127, 2.089, 17.126]]}, "structure_after_r2SCAN": {"cell_angstrom": [10.5, 10.5, 28.0], "elements": "Si O O Si O O Si O O O O O O O O O O O Si Si O Si O O O O Si Si O O Si O O Si Si O Si O Si Si O O O O Si Si O O O O O O O Si Si O O O Si Si Si O O Si O O O Si O O O Si O Hf Hf O Hf O O O Hf O O Hf O O O O O O Hf Hf Hf O O O O Hf O Hf Hf O O Hf Hf O O Hf O Hf Hf O Hf O Hf O Hf O O O O O Hf O O Hf O O O Hf O O O O O O O O O O O Hf O Hf O Be Be O Ag Ag Ag Ag O Ag O Ag O", "tags": "1101100101110010011011110110010001000101000001111001001000110110100010101112221221122122211212112222111212211222211211112211221211212112212211121111111111111", "positions_angstrom": [[5.968, 8.195, 11.324], [3.406, 6.6, 9.687], [6.627, 9.704, 5.238], [2.475, 0.091, 10.702], [7.964, 7.574, 14.067], [6.718, 4.893, 7.432], [4.509, 2.993, 8.145], [5.874, 2.946, 9.019], [7.6, 8.615, 7.529], [2.851, 0.273, 12.219], [4.17, 5.078, 11.777], [9.041, 9.455, 9.667], [5.556, 5.339, 5.094], [1.045, 4.351, 5.755], [3.767, 10.034, 9.796], [8.348, 3.036, 8.095], [1.243, 9.675, 5.369], [7.583, 4.596, 10.053], [1.108, 5.602, 12.853], [0.204, 8.68, 6.145], [4.408, 7.875, 11.691], [8.366, 3.397, 13.979], [6.763, 9.141, 12.36], [10.463, 6.469, 13.683], [4.457, 6.346, 7.214], [8.856, 2.861, 12.547], [3.548, 6.502, 11.32], [7.862, 9.688, 6.314], [9.864, 2.401, 6.058], [0.551, 4.39, 11.992], [4.021, 10.445, 8.254], [7.293, 3.114, 5.646], [2.915, 6.08, 5.121], [0.61, 2.1, 9.324], [3.371, 5.82, 8.277], [4.822, 3.277, 6.565], [7.117, 3.914, 8.675], [10.541, 0.796, 8.563], [1.555, 5.878, 6.011], [7.826, 6.078, 10.609], [3.652, 4.265, 8.694], [3.831, 10.454, 5.134], [1.917, 5.953, 7.592], [3.85, 1.557, 8.344], [6.113, 4.17, 6.093], [2.45, 5.454, 15.445], [8.278, 6.988, 9.37], [8.226, 5.033, 14.045], [6.413, 8.81, 9.865], [1.891, 1.73, 5.987], [5.171, 9.845, 7.273], [1.975, 1.616, 10.158], [8.015, 0.734, 6.803], [0.844, 2.901, 6.491], [8.862, 6.416, 13.399], [9.223, 9.119, 5.636], [2.683, 10.059, 7.419], [0.941, 3.118, 8.105], [10.547, 9.781, 9.094], [7.826, 8.516, 9.106], [2.395, 0.167, 5.932], [2.072, 6.622, 12.03], [8.882, -0.152, 14.946], [8.362, 2.306, 6.624], [1.174, 9.652, 10.261], [4.749, 7.971, 5.215], [0.517, 7.113, 5.753], [4.431, 6.442, 5.6], [8.897, 6.183, 11.794], [0.293, 8.938, 7.752], [10.057, 2.621, 10.35], [5.069, 9.499, 5.673], [0.606, 8.523, 16.782], [7.287, 1.091, 15.528], [9.855, -0.356, 16.664], [4.335, 8.337, 20.739], [5.453, 6.589, 21.028], [6.818, -0.414, 22.5], [3.322, 8.559, 16.952], [4.334, 4.842, 20.739], [5.45, -0.412, 21.025], [7.775, 3.552, 17.378], [3.815, 6.312, 15.264], [8.116, 8.331, 22.128], [4.335, 1.34, 20.737], [10.91, 6.747, 18.851], [9.586, 4.835, 20.739], [6.862, 1.332, 20.541], [9.26, -0.418, 22.55], [1.301, 6.232, 16.223], [9.929, 6.816, 17.165], [2.868, 8.336, 22.132], [1.621, 4.798, 18.332], [4.011, 3.09, 22.551], [2.753, 4.179, 16.445], [8.444, 1.011, 17.232], [9.26, 3.08, 22.549], [5.45, 3.091, 21.025], [9.265, 6.584, 22.556], [8.113, 1.331, 22.126], [4.535, -0.334, 17.356], [6.482, 6.644, 11.284], [3.247, 1.3, 16.958], [2.865, 1.338, 22.127], [4.413, 6.841, 17.174], [1.569, 3.088, 22.501], [9.587, 8.331, 20.739], [1.858, 8.483, 18.411], [5.366, 4.891, 16.892], [10.704, 6.583, 21.031], [10.7, 3.083, 21.026], [1.616, 8.327, 20.548], [8.115, 4.832, 22.128], [10.981, -0.372, 18.804], [7.032, 8.229, 18.431], [4.017, 6.59, 22.558], [1.82, 1.312, 18.46], [8.71, 8.663, 17.468], [9.293, 2.814, 15.173], [5.794, -0.623, 18.844], [6.864, 8.33, 20.544], [6.823, 6.584, 22.502], [4.4, 3.007, 17.312], [2.908, 6.438, 18.441], [6.819, 3.086, 22.5], [2.865, 4.839, 22.131], [5.516, 3.22, 18.908], [1.612, 1.332, 20.543], [10.853, 2.93, 18.888], [9.556, 2.84, 17.261], [6.863, 4.834, 20.543], [3.055, -0.351, 18.811], [1.613, 4.832, 20.546], [2.863, 3.166, 18.673], [10.284, 4.737, 17.294], [4.011, -0.41, 22.55], [9.585, 1.331, 20.736], [5.642, 1.381, 16.639], [1.574, 6.583, 22.506], [1.569, -0.412, 22.501], [6.302, 10.049, 14.652], [6.766, 4.813, 18.415], [5.661, 6.647, 18.882], [10.701, -0.418, 21.026], [1.988, 4.824, 14.017], [9.984, 3.371, 11.621], [7.178, 8.974, 13.877], [5.829, 8.274, 16.825], [4.56, -0.041, 13.419], [1.335, 2.539, 14.895], [8.071, 0.688, 12.178], [5.418, 3.868, 12.997], [8.071, 6.346, 17.967], [2.943, 3.314, 11.296], [6.877, 2.731, 14.226], [6.04, 6.043, 14.758], [0.573, 1.355, 16.745]]}, "run_times": ["melt and quench of 2 cells with the learned potential PET-MAD, 64 runs (157 atoms): 2,013 to 5,368 s each on 4 vCPUs (AMD EPYC, Intel Xeon).", "r²SCAN relaxation, 124 runs (157 atoms): 107 to 749 s each on 16 vCPUs (AMD EPYC, Intel Xeon).", "HSE06 single point, 4 runs (157 atoms): 592 to 692 s each on 16 vCPUs (AMD EPYC)."]}